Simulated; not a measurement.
{"formula": "RhSbS", "space_group": "Pbca", "property": "Bader charges", "method": {"name": "r²SCAN, with Bader's analysis of the density", "program": "our DFT code", "known_error": "In our tests on over 100 crystals, our DFT code's and VASP's mean charges of an element differed by 0.01 e in the median, and by about 0.3 e at most, in perchlorates, where our DFT code's match a calculation with all the electrons."}, "notes": ["A Bader charge is not an oxidation state: in a salt it's usually smaller, and in an alloy it also counts how the atoms share the space.", "Our own script averages the atoms' charges, and gives any maximum of the density on a bond between two like atoms of a non-metal or metalloid to those atoms.", "The values leave out spin–orbit coupling."], "caution": "The crystal's structure or ground state is in some doubt; see the notes after the results.", "values": {"mean_charges_e": {"Rh": -0.07, "Sb": 0.71, "S": -0.63}, "mean_basin_volumes_Å3": {"Rh": 16.9, "Sb": 20.7, "S": 19.2}}, "structure": {"cell": {"a": 6.073, "b": 6.154, "c": 12.158}, "sites": [["Rh", "8c", 0.0078, 0.1707, 0.1204], ["Sb", "8c", 0.1155, 0.0574, 0.3205], ["S", "8c", 0.1254, 0.6953, 0.5684]], "relaxed_in": "r²SCAN", "starting_structure": "a guess, made by putting other elements into another crystal's structure, and relaxing or resizing it with learned potentials"}, "ground_state": {"method": "r²SCAN", "program": "our DFT code", "energy_above_hull_meV_per_atom": 7, "magnetic_order": "none"}, "notes_on_the_results": {"notes": ["The remaining notes are on the crystal's structure and ground state.", "The crystal lies 7 meV per atom above another structure of this formula, one from the Materials Project in space group P2_13.", "Without spin–orbit coupling, a narrow gap in r²SCAN of a compound of Sb, Te, Hg or Tl can be too wide as well as too narrow."]}, "run_times": {"this_property": ["Our DFT code, r²SCAN single point with Bader charges (24 atoms, 100 k-points): 31 s on 16 vCPUs (Intel Xeon)."]}}